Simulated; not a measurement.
{"formula": "Zr9Re4P", "space_group": "P6_3/mmc", "property": "electric field gradients and quadrupole couplings", "method": {"name": "r²SCAN", "program": "dft", "known_error": "In our tests on 74 crystals, none a known magnet or with a U, 83 quadrupole couplings lay typically 10% from the measured ones, but small ones can be far off, and in four salts with nearly degenerate d orbitals Fe's Mössbauer splittings were mostly 1.6 to 3 times too large."}, "notes": ["The gradients are for atoms at rest. Vzz is the tensor's principal value of largest size. A coupling is the size of eQVzz/h, for the isotope's tabulated quadrupole moment Q (Stone, IAEA, INDC(NDS)-0833, 2021). A site's number counts its element's sites in the structure's order. The gradients are calculated with harder PAW data than usual, which can change the gradients at elements other than Re by about a tenth.", "Spin–orbit coupling is left out, which can move the gradients at and beside Re. In our tests it moved some heavy elements' by next to nothing, and Bi's in Bi₂Se₃ by over half.", "The gradients are those of the magnetic state, whose order, uneven filling of the orbitals or slight distortion can give a site a gradient or an asymmetry that the structure's symmetry forbids. Where it makes a site's atoms differ, the largest is given. An NQR line leaves out the hyperfine field of that order, which would split it."], "caution": "Some of these results are doubtful; see the notes after them.", "structure": {"cell": {"a": 8.584, "c": 8.737}, "sites": [["Zr", "6h", 0.5379, 0.0758, 0.25], ["Zr", "12k", 0.1963, 0.3926, 0.0484], ["Re", "2a", 0, 0, 0], ["Re", "6h", 0.8939, 0.7878, 0.25], ["P", "2c", "1/3", "2/3", 0.25]], "relaxed_in": "r²SCAN", "starting_structure": "a calculated one from the Materials Project"}, "values": {"sites": {"Zr1": {"Vzz_1e21_V_per_m2": -15.0, "asymmetry": 0.05, "isotope": "91Zr", "quadrupole_coupling_size_MHz": 63.9, "highest_NQR_line_MHz": 19.2}, "Zr2": {"Vzz_1e21_V_per_m2": 6.74, "asymmetry": 0.63, "isotope": "91Zr", "quadrupole_coupling_size_MHz": 28.7, "highest_NQR_line_MHz": 8.07}, "Re1": {"Vzz_1e21_V_per_m2": -17.4, "asymmetry": 0.0, "Vzz_axis": "along c", "isotope": "187Re", "quadrupole_coupling_size_MHz": 817, "highest_NQR_line_MHz": 245}, "Re2": {"Vzz_1e21_V_per_m2": -12.9, "asymmetry": 0.97, "isotope": "187Re", "quadrupole_coupling_size_MHz": 603, "highest_NQR_line_MHz": 160}, "P": {"Vzz_1e21_V_per_m2": -2.35, "asymmetry": 0.0}}}, "ground_state": {"method": "r²SCAN", "program": "dft", "energy_above_hull_meV_per_atom": 20, "magnetic_order": "ferromagnetic", "kind_of_order_is_decided_in_this_method": false}, "notes_on_the_results": {"notes": ["By Löwdin's projections, Re1's d orbitals hold 5.95 electrons, and dxy + dx²−y² − (dxz + dyz)/2 − dz² is −0.05, with z along the axis of Vzz; Re2's d orbitals hold 5.98 electrons, and dxy + dx²−y² − (dxz + dyz)/2 − dz² is +0.03, with z along the axis of Vzz. These counts move charge from anions to cations, so they compare only between sites with like neighbours, and to about 0.03 electron. A positive imbalance makes Vzz more positive, but uneven p orbitals, which aren't counted, often outweigh it.", "At Zr1, Zr2 and P, a coarser mesh of k-points may change the gradient by up to a quarter, or by 0.04 × 10²¹ V/m² where it is small.", "Where the asymmetry is near 1, Vzz's sign and axis say little.", "The remaining notes are on the crystal's structure and ground state.", "The magnetic order is undecided, since the lowest states are too close to rank with confidence. DFT often gives a metal weak moments that the real one lacks, so this one's may not be real."]}, "run_times": {"this_property": ["r²SCAN single point with electric field gradients, 2 runs (28 atoms, spin-polarised, 800 eV cutoff): 2.0 min (5×5×5 k-mesh) and 3.6 min (6×6×6 k-mesh) on 16 vCPUs (AMD EPYC).", "r²SCAN single point (28 atoms, 6×6×6 k-mesh, spin-polarised): 1.8 min on 16 vCPUs (AMD EPYC).", "Together these used 2.0 vCPU-hours."]}}